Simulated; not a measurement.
{"formula": "CaSiO3", "space_group": "C2/c", "property": "large polarons", "method": {"name": "r²SCAN, by Fröhlich's model and Feynman's solution of it, from the band masses, the Born charges and the vibrations at Γ", "program": "dft", "known_error": "In our tests on six simple semiconductors and halides, the electrons' coupling lay within 20% of the value that follows from measurements in five (listed by Devreese, arXiv:cond-mat/0004497) and was half of it in CuCl (whose measured phonon we took from memory), and holes, edges of d or f bands and compounds of Pb, Bi or Po weren't tested."}, "notes": ["Masses are in electron masses, at the polar phonons' energy from each band edge, and α is the Fröhlich coupling. The model leaves out short-range forces, which can trap a carrier whatever its α.", "Here k is in the reciprocal vectors of the cell that is given.", "The remaining notes are on the crystal's structure and ground state.", "A real form can lie above another if it is made at high pressure or temperature. DFT can also misrank two forms, as r²SCAN puts rutile above anatase, and hcp Co above bcc.", "The gap in r²SCAN is typically 20 to 30% too narrow, by our tests."], "caution": "The crystal's structure or ground state is in some doubt; see the notes after the results.", "structure": {"cell": {"a": 11.806, "b": 6.846, "c": 10.513, "beta": 111.26}, "sites": [["Ca", "4c", 0.25, 0.25, 0], ["Ca", "8f", 0.0869, 0.2407, 0.499], ["Si", "4e", 0, 0.8407, 0.25], ["Si", "8f", 0.1281, 0.4528, 0.2447], ["O", "4e", 0, 0.3581, 0.25], ["O", "8f", 0.0499, 0.0558, 0.8948], ["O", "8f", 0.1116, 0.3061, 0.7477], ["O", "8f", 0.1277, 0.4043, 0.096], ["O", "8f", 0.2293, 0.3989, 0.3876]], "relaxed_in": "r²SCAN", "starting_structure": "a measured one from the Crystallography Open Database"}, "values": {"electron_frohlich_coupling": 2.91, "electron_polaron_binding_meV": 174, "electron_polaron_mass_m_e": 0.9, "hole_frohlich_coupling": null, "hole_polaron_binding_meV": null, "hole_polaron_mass_m_e": null, "mean_longitudinal_polar_phonon_meV": 57}, "ground_state": {"method": "r²SCAN", "program": "dft", "energy_above_hull_meV_per_atom": 17, "magnetic_order": "none"}, "notes_on_the_results": {"notes": ["ε∞ is 2.72 and ε₀ is 9.15, and 1/ε∞ − 1/ε₀, as a mean over directions, is 0.258. The longitudinal polar modes that screen most lie between 24 and 139 meV. One mean stands for them only roughly.", "Electrons, at Γ: the conductivity mass is 0.49, and α uses ⟨√m⟩² = 0.48. Summed over the polar modes, α is 2.91, and with a mean phonon of 57 meV the length √(ħ/2mω) is 11.7 Å. The polaron is bound by 174 meV, and its mass is 0.90.", "Holes, at a point near k = (0.12, 0, 0.27): the conductivity mass is 4.4, and α uses ⟨√m⟩² = 5.0. Summed over the polar modes, α is 9.36, and with a mean phonon of 57 meV the length √(ħ/2mω) is 3.6 Å. The polaron is bound by 700 meV, and its mass is 370. By direction and band, the masses run from about 3.2 to 14 or more, so one mass stands for them only roughly. The polaron's binding and mass are unsure, since so strongly coupled a carrier may well trap itself and hop, which a large polaron's model doesn't describe. None of these numbers for the holes counts as a value, since in some directions their band turns back short of the energy at which its mass is fitted, so that the fitted masses jump from one direction to the next.", "Each band within 0.12 eV of an edge is calculated out to 0.4 Å⁻¹ from it, and interpolated smoothly between the calculated directions. The conductivity mass is from the carriers' mean squared speed in those bands, by Boltzmann's weights. Their kT is set to two fifths of the phonons' energy, so that a parabolic band's current would be carried at that energy.", "For the coupling and the range of masses, a band is taken as a parabola in each direction, which understates α and the polaron's mass where it flattens further out. Where it doesn't reach the phonons' energy, the parabola is fitted where it comes nearest to that, and is rough. In the coupling, a split-off band counts by its Boltzmann factor at 300 K, or is left out if it's over 0.04 eV away and flat in some direction. A polaron's mass is the conductivity mass times the factor that Feynman's whole solution gives for the ellipsoid that best fits its band.", "The remaining notes are on the crystal's structure and ground state.", "The crystal lies 17 meV per atom above another structure of this formula, a measured one (COD 9005777) in space group P-1."]}, "run_times": {"this_property": ["r²SCAN DFPT Γ-point phonons, permittivity and Born charges with their ground state (30 atoms, 24 k-points, further k-points of its own for the field's response): 6 s on one H100 GPU.", "r²SCAN single point with band energies, 2 runs (30 atoms, 24 k-points): 22 s (bands at 105 k-points) and 38 s (bands at 196 k-points) on 16 vCPUs (AMD EPYC).", "Together these used 16 vCPU-minutes and 6 s of an H100."]}}